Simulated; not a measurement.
{"formula": "Am2Ta2O7", "space_group": "Fd-3m", "property": "relaxed structure and formation energy", "method": {"name": "r²SCAN", "program": "dft", "known_error": "On compounds of Pa to Cm in our tests, with or without rVV10, it missed over 50 measured formation enthalpies by 0.07 to 0.08 eV per atom and 147 volumes by 2.2% on average."}, "notes": ["DFT took every step of the relaxation. No distortion of lower symmetry was looked for, except any that an order of spins or orbitals brings, so the crystal may be unstable against one.", "The values with spin–orbit coupling rest on a further run, with no atom moved and the spins started along c. All the others leave it out. With Pa to Cm we haven't tested the coupling's effect on the formation energy against measurement, and it can differ much between functionals and between programs.", "The hull is built from a list of measured and predicted phases of these elements, in the same method. Most of those were relaxed by a learned potential and then loosely by DFT, which in a few left the potential's cell as it was.", "In our tests the cohesive energies of 22 transition metals missed by 0.4 eV per atom on average, and a compound carries its elements' errors in proportion.", "In our tests the cohesive energies of Th to Cm missed by up to 1 eV per atom.", "The density takes Am's mass number as 243.", "The states at the Fermi level are averaged over about 0.1 eV.", "A label such as O1 counts that element's sites, in the structure's order.", "The formation energy is relative to distorted double hcp Am (antiferromagnetic in r²SCAN, unlike the real metal), bcc Ta and O₂ molecules.", "Nearly all the compounds of Am from which the hull is built are copies of like elements' compounds, so a missing competing phase is likelier than usual.", "A partly filled 5f shell has several states in r²SCAN, and a calculation can end in one that is up to 0.1 eV per atom above the lowest, with another gap and another ranking of the magnetic orders. In our tests against measurement, r²SCAN bound trivalent americium too weakly, by about 0.8 eV for each Am atom, and tetravalent by 0.4. So it can make americium divalent where it really isn't.", "The moments on americium are the spins alone, without the orbital moment. In trivalent americium, the usual kind, the orbital moment cancels the spin, so americium may really have no moment.", "Americium has no stable isotope, so this crystal is radioactive.", "r²SCAN puts the filled 5f levels of americium too high and the empty ones too low, which can close a gap, and then makes its magnetic order unreliable.", "Without a U, r²SCAN can turn an insulating oxide or halide with moments into a metal.", "r²SCAN can give a metal moments that are too large, or that the real one lacks, and can choose the wrong order."], "values": {"formation_energy_eV_per_atom": -3.149, "energy_above_hull_meV_per_atom": 26, "cohesive_energy_eV_per_atom": 6.82, "band_gap_eV": 0.0, "states_at_fermi_level_per_eV_per_atom": 0.56, "unenhanced_sommerfeld_coefficient_mJ_per_K2_per_mol_of_atoms": 1.33, "density_g_per_cm3": 10.63, "volume_Å3_per_atom": 13.63, "magnetic_order": "ferromagnetic", "kind_of_order_is_decided_in_this_method": true, "net_moment_μB_per_formula_unit": 14.0, "formation_energy_with_spin_orbit_eV_per_atom": -3.14, "band_gap_with_spin_orbit_eV": 0.0, "states_at_fermi_level_with_spin_orbit_per_eV_per_atom": 0.61, "dimensions_of_bonding": 3, "is_polar": false, "nearest_neighbours_Å": {"Ta–O": 2.01, "Am–O": 2.3}, "neighbours": {"Am": "8 O (2 at 2.30 and 6 at 2.71 Å, the nearest two 180° apart)", "Ta": "6 O at 2.01 Å [TaO₆ octahedron]", "O1": "4 Am at 2.30 Å", "O2": "2 Ta at 2.01 Å (139° apart) and 2 Am at 2.71 Å"}, "shortest_distances_of_other_pairs_Å": {"Am–Am": 3.76, "Am–Ta": 3.76, "Ta–Ta": 3.76}, "lowest_mixture_of_other_formulas": [{"formula": "AmTa2O6", "space_group": "Pnma", "share_of_atoms": 0.521, "formation_energy_eV_per_atom": -3.206, "structure_is_by_analogy": true}, {"formula": "Am3TaO7", "space_group": "Cmcm", "share_of_atoms": 0.455, "formation_energy_eV_per_atom": -3.294, "structure_is_by_analogy": true}, {"formula": "Ta", "space_group": "P-42_1m", "share_of_atoms": 0.025, "formation_energy_eV_per_atom": -0.01, "lies_below_the_elements_reference": true, "structure_is_from": "the Materials Project"}], "energy_above_that_mixture_meV_per_atom": 18}, "structure": {"origin_choice": 2, "cell": {"a": 10.625}, "sites": [["Am", "16c", 0, 0, 0], ["Ta", "16d", 0.5, 0.5, 0.5], ["O", "8a", 0.125, 0.125, 0.125], ["O", "48f", 0.4334, 0.125, 0.125]], "relaxed_in": "r²SCAN", "before_relaxation": {"source": "a guess, made by putting other elements into another crystal's structure, with its cell estimated from like compounds, by learned potentials and a fit to DFT's volumes", "space_group": "Fd-3m", "origin_choice": 2, "cell": {"a": 10.537}, "sites": [["Am", "16c", 0, 0, 0], ["Ta", "16d", 0.5, 0.5, 0.5], ["O", "8a", 0.125, 0.125, 0.125], ["O", "48f", 0.4331, 0.125, 0.125]]}}, "notes_on_the_results": {"notes": ["Through its 8 O, Am shares edges with 6 Am and 6 Ta. Through its 6 O, Ta shares edges with 6 Am, and corners with 6 Ta (Ta–O–Ta 139°).", "The crystal lies 26 meV per atom above another structure of this formula, one built by analogy with a form of Eu₂Ta₂O₇, in space group Cmcm. That structure has a formation energy of −3.175 eV per atom and 13.9 Å³ per atom, and is listed with 22 atoms in its primitive cell. On its own mesh of k-points, that structure's gap is zero in r²SCAN (a full calculation may find another magnetic order, and a gap that differs by about 1 eV).", "The relaxed crystal is itself among the listed phases, one built by analogy with a form of Ca₂Ta₂O₇."]}, "run_times": {"relaxation_and_ground_state": ["r²SCAN single point, 17 runs (22 atoms, spin-polarised): from 26 s (3×3×3 k-mesh) to 72 s (4×4×4 k-mesh, light settings) on 4 vCPUs (Intel Xeon), summing to 15 min.", "r²SCAN single point, 10 runs (spin-polarised): from 22 s (22 atoms, 4×4×4 k-mesh, light settings) to 4.7 min (44 atoms, 256 k-points) on 16 vCPUs (Intel Xeon), summing to 12 min.", "r²SCAN relaxation, 3 runs (spin-polarised): from 81 s (22 atoms, 5×5×5 k-mesh, 5 steps) to 7.5 min (44 atoms, 64 k-points, 6 steps) on 16 vCPUs (Intel Xeon), summing to 16 min.", "r²SCAN single point with band energies, 2 runs (22 atoms, 8×8×8 k-mesh, spin-polarised): 22 s (bands at 2 k-points) and 76 s (bands at 47 k-points) on 16 vCPUs.", "r²SCAN single point with density of states (22 atoms, 4×4×4 k-mesh, 8×8×8 k-mesh for the density of states, spin-polarised): 24 s on 16 vCPUs (Intel Xeon).", "r²SCAN+SOC single point with density of states (22 atoms, 4×4×4 k-mesh, 8×8×8 k-mesh for the density of states): 8.0 min on 16 vCPUs (Intel Xeon).", "Together these used 11 vCPU-hours."]}}